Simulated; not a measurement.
{"formula": "Sr3Ga3TaSi2O14", "space_group": "P321", "property": "the electronic and static permittivities, Born charges and optical vibrations at Γ", "method": {"name": "the dielectric response, starting from the crystal as relaxed in PBEsol", "program": "our DFT code", "run_in": "PBEsol", "as_run": ["Our DFT code calculated the response to a field and the vibrations at Γ by perturbation theory in PBEsol, for the relaxed crystal."], "by_quantity": ["birefringence: PBEsol, of the electrons alone, at long wavelengths; in size", "refractive index: PBEsol, of the electrons alone, at long wavelengths"], "in_general": "Perturbation theory gives the electronic permittivity and, except in most magnets, the Born charges. Where it can't take the ground state's functional, another stands in. Harmonic vibrations give the ions' part. Against measurements, r²SCAN's electronic permittivity was typically 5% off (HSE06's 2%), at worst 31% high or 66% low, and the top frequency 3%. Across 120 crystals, r²SCAN's static permittivity was typically 4% off below 20, and 21% above. Our DFT code gives the electrons' response and force constants. A repeat uses VASP. Our own scripts take slopes where runs give only forces or Berry phases, impose symmetry and sum rules, find the modes, and apply Gonze and Lee's formulas."}, "notes": ["Our DFT code calculated the response to a field and the vibrations at Γ by perturbation theory in PBEsol, for the relaxed crystal."], "values": {"electronic_permittivity": 3.49, "static_permittivity": 15.6, "refractive_index": 1.869, "birefringence": 0.07, "lowest_optical_vibration_at_Γ_in_cm⁻¹": 58, "highest_vibration_at_Γ_without_the_longitudinal_shift_in_cm⁻¹": 976, "highest_vibration_at_Γ_with_the_longitudinal_shift_in_cm⁻¹": 1009}, "structure": {"cell": {"a": 8.282, "c": 5.068}, "sites": [["Sr", "3e", 0.4277, 0, 0], ["Ga", "3f", 0.7469, 0, 0.5], ["Ta", "1a", 0, 0, 0], ["Si", "2d", "1/3", "2/3", 0.5368], ["O", "2d", "1/3", "2/3", 0.2203], ["O", "6g", 0.0922, 0.2221, 0.2314], ["O", "6g", 0.1656, 0.6919, 0.6734]], "relaxed_in": "PBEsol", "starting_structure": "a measured one from the Crystallography Open Database"}, "notes_on_the_results": {"notes": ["Electronic permittivity ε∞, with the ions held: 3.41 in the plane of a and b and 3.67 along c, with a mean of 3.49. Well below the gap and above the vibrations, the mean gives a refractive index of 1.869, and the birefringence is 0.070, with the higher index for a field along c.", "Born charges in e, as means over directions, with their range over an element's sites: Sr +2.55, Ga +2.98, Ta +5.91, Si +3.09, O −2.21 to −1.82.", "Static permittivity, with the ions free and the cell held: 12.6 in the plane of a and b and 21.6 along c, with a mean of 15.6. Of the 12.1 that the ions add to the mean, 2.99 comes from the vibration at 58 cm⁻¹ (kinetic energy 70% O and 22% Sr) and 2.34 from that at 176 cm⁻¹ (58% O, 21% Ga and 16% Sr). The polar vibrations' mean frequency, weighted by what each adds and taken over inverse squares, is 97 cm⁻¹.", "Optical vibrations at Γ, without the longitudinal shift, run from 58 to 976 cm⁻¹, and number 66. The lowest one's kinetic energy is 70% O and 22% Sr, and the highest one's 57% O and 43% Si. With the field that a long polar wave brings, the highest frequency in any direction is 1009 cm⁻¹."]}, "run_times": {"this_calculation": ["Our DFT code, PBEsol DFPT Γ-point phonons, permittivity and Born charges with their ground state (23 atoms, 36 k-points, 36-point k-mesh for the density and further k-points of its own for the field's response): 35 s on 16 vCPUs (AMD EPYC)."]}}